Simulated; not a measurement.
{"property": "core-level binding energies and their shifts (XPS)", "surface": "bare AlN(10-10)", "species": "HfCl4 (hafnium tetrachloride), adsorbed whole. Its Hf is bonded to 2 N of the surface; 4 of its Cl are each bonded to 1 Al of the surface.", "structure_from": "r²SCAN+rVV10 in our DFT code relaxed it, after a search with a learned potential. It's the lowest structure found in which the adsorbate stays whole, and its reactions, which may lead lower, weren't searched for. In that functional it lies at -5.16 eV from the clean slab and the free adsorbate.", "series": ["Core levels after adsorption of compounds of Hf on bare AlN(10-10), changing the ligands", "Core levels after adsorption of the compounds MCl4 on bare AlN(10-10), changing the central atom M", "Core levels after adsorption of HfCl4 on the bare nonpolar faces of hexagonal semiconductors, changing the compound", "Core levels after adsorption of HfCl4 on AlN(10-10), changing how the surface is ended"], "slab": "The slab was cut from the bulk crystal, with 4 bilayers and a bare, relaxed back. The lowest 2 are held. Here its cell has 48 Al, 48 N, Hf and 4 Cl in all, on 0.93 nm², which makes 1.08 of the added species per nm².", "definition": "A binding energy is the energy that takes one electron out of that atom's core shell, with the other electrons relaxed and the nuclei held, as in the main line of an X-ray photoelectron spectrum (XPS). It counts from the clean face's vacuum level, with the substrate's own lines held where they are on the clean face, as spectra are aligned in practice. A measured spectrum counts from the sample's Fermi level, and so lies several eV lower, so it's the distances between the lines here, the substrate's included, that compare with one. A shift is this line less the other, so that a positive one is a higher binding energy. Its initial-state part is the change in the depth of the shell's Kohn–Sham level without a hole, and its final-state part is the rest, which is negative where the hole is better screened. Satellites, multiplets and vibrations are left out.", "method": "Plane-wave PAW DFT in VASP 6.6.1, in r²SCAN, HSE06 and PBEsol, all on that one structure, with a cutoff of 450 eV, real-space projectors, Gaussian smearing of 0.05 eV, the Γ point, and the Coulomb kernel cut off across the vacuum. The PAW files are Al_GW, N_GW, Hf_sv_GW and Cl_GW. Each energy is the difference of two self-consistent total energies, with and without the hole (ΔSCF). The hole is spherical and has no spin, and the rest of the core is frozen. The runs have no spin. The electron leaves the slab. Our own classical correction turns the thin slab, with a hole in every cell, into a thick solid with one hole. It treats the hole as a charge in a layered dielectric (after Komsa and Pasquarello, Phys. Rev. Lett. 110, 095505, 2013), whose permittivity is the slab's own answer to a field in r²SCAN. With a hole the bands' fillings are held, with few or no empty bands, so VASP's warnings of too few bands and of their order are expected. The energy is minimised until a step gains under 3 meV, or for at most 16 steps (twice, if those still gain over 30), in PBEsol from the ground state's orbitals, and then in each other functional from the last one's. That aims at the state which grows out of the ground state, though where the hole pulls an empty level down, electrons can drift into it. Charges are Bader's, from critic2, and count the hole's own. They're only a rough guide to a shift, since a hole makes its atom's basin swell, and the border between two atoms of one element moves easily. So a species' gain of Bader electrons overstates what the hole draws from the slab, most of all where its atom is bonded to the surface. A bond here is a distance within about 0.4 Å of the sum of two covalent radii.", "scale": "The calculation gives only differences, so each functional is made to match one measured line of each element, which no shift depends on: Hf 4f7/2 at 14.2 eV from the Fermi level in hafnium (as given by the X-Ray Data Booklet), with HSE06 made to match r²SCAN on HfCl4 gas instead; Cl 2p3/2 at 207.39 eV in HCl gas (as given by Beach, 1985); Al 2p3/2 at 72.7 eV from the Fermi level in aluminium (as given by Preobrajenski et al., 2021), with HSE06 made to match r²SCAN on AlCl3 gas instead; N 1s at 405.52 eV in NH3 gas (as given by Jana and Herbert, 2023). ", "known_errors": "Our lab check was on OH, water and small molecules on oxides, half of them on TiO₂. r²SCAN missed 14 measured shifts between two lines of one element in one sample by 0.30 eV on average, or 11% of their mean size (HSE06 by 0.31 eV and PBEsol by 0.29 eV), and by 1.1 at most, and had the right sign in 14 of the 14 of 0.2 eV or more. It missed 4 distances between lines of unlike elements by 0.34 eV on average, or 0.16% (HSE06 by 0.26 eV and PBEsol by 0.53 eV), and by 0.5 at most. That met our own marks. It had no case like this one, with such a species on this sort of substrate, so these values' errors may be larger. A transition metal's own line in a compound is less sure: r²SCAN missed 6 measured shifts of Ti, Cr, Fe and Co between gases by 0.45 eV on average, or 18% (HSE06 by 0.30 eV). The scale of Hf and Al is set in a metallic crystal, and carries over to other materials less well. On such scales r²SCAN's binding energies of gases were off from measurements by -0.1 to +0.1 eV for Sn, -1.2 to -0.3 eV for Ti, -1.1 to -0.3 eV for Cr, +0.3 to +0.4 eV for Fe and +0.2 to +0.9 eV for Co (at most 0.3%), and no other element was tested. A distance between such a line and another element's has that error too, and shifts between like compounds should be surer. On the molecules by which we chose the PAW files, r²SCAN's shifts differed on average from those of all-electron PySCF, whose whole core relaxes, by 0.04 eV for Hf (2%; 3 molecules; 0.25 eV in the final-state part alone), 0.09 eV for Cl (3%; 7 molecules; 0.03 eV in the final-state part alone), 0.15 eV for Al (6%; 6 molecules; 0.09 eV in the final-state part alone) and 0.04 eV for N (1%; 8 molecules; 0.02 eV in the final-state part alone). In tests on a few insulators and semiconductors, a line moved by 0.03 eV on average and 0.16 at most with the holes twice as far apart, at the same coverage (21 holes, in PBEsol); by 0.03 eV on average and 0.10 at most with a thicker slab (9 holes, in PBEsol); by 0.01 eV on average and 0.08 at most with a finer k-mesh (15 holes, in PBEsol); by 0.03 eV on average and 0.13 at most with a cutoff of 600 eV and exact projectors (9 holes, in r²SCAN). Between our thin slabs of one compound, the distance of the substrate's own lines from each other varies by up to about 0.4 eV (0.7 in SrTiO₃). No shift of a surface species from a free molecule was checked against measurements, and such a one also has the error of the face's vacuum level. The lines are for this coverage, and include the field of the species in the other cells. In three PBEsol tests outside metals, a quarter of the coverage moved a line by 0.14 to 0.37 eV, or 14 to 27% of the species' change to the vacuum level. A line also depends on its structure: bonds 0.02 Å shorter moved one molecule's Hf 4f by 0.22 eV.", "substrate": {"about": "Its own lines are of a hole on one atom near the clean slab's middle, which is only 4 Å under its outermost atoms, moved by their initial-state shifts to the mean of that element's atoms there.", "binding_energy_eV": {"Al 2p3/2": {"r²SCAN": 77.53, "HSE06": 77.4, "PBEsol": 77.48}, "N 1s": {"r²SCAN": 401.11, "HSE06": 401.12, "PBEsol": 401.35}}, "electronic_permittivity_in_the_slab's_middle_in_r²SCAN": 4.3, "change_of_the_vacuum_level_from_the_clean_face's_in_r²SCAN_eV": 0.25}, "lines": [{"line": "Hf 4f7/2", "atom": "Hf1", "which_is": "Hf in HfCl4, bonded to 4 Cl, and to 2 N of the surface", "atoms_like_it_with_itself": 1, "bond_lengths_ang": {"Cl": [2.6, 2.6, 2.65, 2.65], "surface N": [2.08, 2.08]}, "height_over_the_clean_face's_outermost_heavy_atom_ang": 1.5, "doubt": "Its energy was slow to settle, probably as electrons drifted into a level that the hole pulls down. So every functional's value may include some or all of that transfer, and a measured line may be split, or lie higher. ", "binding_energy_eV": {"r²SCAN": 22.35, "HSE06": 22.36, "PBEsol": 21.95}, "shifts": [{"from": "free HfCl4's Hf bonded to 4 Cl", "eV": {"r²SCAN": -1.92, "HSE06": -1.91, "PBEsol": -1.94}, "initial-state_part_in_r²SCAN_eV": -0.27, "final-state_part_in_r²SCAN_eV": -1.65}], "in_r²SCAN": {"bader_charge_without_and_with_the_hole_e": [2.34, 2.3], "species'_gain_of_bader_electrons_with_the_hole": 0.63, "correction_for_the_hole's_images_already_included_eV": 3.44}}, {"line": "Cl 2p3/2", "atom": "Cl2", "which_is": "Cl in HfCl4, bonded to Hf, and to Al of the surface", "atoms_like_it_with_itself": 4, "bond_lengths_ang": {"Hf": [2.6], "surface Al": [2.36]}, "height_over_the_clean_face's_outermost_heavy_atom_ang": 2.1, "binding_energy_eV": {"r²SCAN": 204.49, "HSE06": 204.46, "PBEsol": 204.47}, "shifts": [{"from": "free HfCl4's Cl bonded to Hf", "eV": {"r²SCAN": -1.64, "HSE06": -1.69, "PBEsol": -1.67}, "initial-state_part_in_r²SCAN_eV": -0.37, "final-state_part_in_r²SCAN_eV": -1.27}], "in_r²SCAN": {"bader_charge_without_and_with_the_hole_e": [-0.77, -0.02], "species'_gain_of_bader_electrons_with_the_hole": 0.22, "range_of_the_like_atoms'_initial-state_shifts_from_this_one_eV": [0.0, 0.14], "correction_for_the_hole's_images_already_included_eV": 3.62}}, {"line": "Al 2p3/2", "atom": "Al3", "which_is": "surface Al bonded to 3 N, and to Cl of the species", "atoms_like_it_with_itself": 2, "bond_lengths_ang": {"N": [1.78, 1.88, 1.9], "species Cl": [2.36]}, "height_over_the_clean_face's_outermost_heavy_atom_ang": 0.0, "binding_energy_eV": {"r²SCAN": 78.09, "HSE06": 78.0, "PBEsol": 78.0}, "shifts": [{"from": "the substrate's own line", "eV": {"r²SCAN": 0.56, "HSE06": 0.59, "PBEsol": 0.51}, "initial-state_part_in_r²SCAN_eV": 0.44, "final-state_part_in_r²SCAN_eV": 0.12}], "in_r²SCAN": {"bader_charge_without_and_with_the_hole_e": [2.38, 2.61], "correction_for_the_hole's_images_already_included_eV": 3.37}}, {"line": "Al 2p3/2", "atom": "Al4", "which_is": "surface Al bonded to 3 N, and to Cl of the species", "atoms_like_it_with_itself": 2, "bond_lengths_ang": {"N": [1.84, 1.85, 1.91], "species Cl": [2.29]}, "height_over_the_clean_face's_outermost_heavy_atom_ang": 0.0, "binding_energy_eV": {"r²SCAN": 78.79, "HSE06": 78.7, "PBEsol": 78.64}, "shifts": [{"from": "the substrate's own line", "eV": {"r²SCAN": 1.25, "HSE06": 1.29, "PBEsol": 1.16}, "initial-state_part_in_r²SCAN_eV": 1.17, "final-state_part_in_r²SCAN_eV": 0.08}], "in_r²SCAN": {"bader_charge_without_and_with_the_hole_e": [2.4, 2.62], "correction_for_the_hole's_images_already_included_eV": 3.38}}, {"line": "N 1s", "atom": "N5", "which_is": "surface N bonded to 3 Al, and to Hf of the species", "atoms_like_it_with_itself": 2, "bond_lengths_ang": {"Al": [1.88, 1.91, 1.94], "species Hf": [2.08]}, "height_over_the_clean_face's_outermost_heavy_atom_ang": 0.0, "binding_energy_eV": {"r²SCAN": 401.41, "HSE06": 401.46, "PBEsol": 401.64}, "shifts": [{"from": "the substrate's own line", "eV": {"r²SCAN": 0.3, "HSE06": 0.34, "PBEsol": 0.29}, "initial-state_part_in_r²SCAN_eV": 0.42, "final-state_part_in_r²SCAN_eV": -0.12}], "in_r²SCAN": {"bader_charge_without_and_with_the_hole_e": [-2.13, -1.64], "correction_for_the_hole's_images_already_included_eV": 3.4}}], "agreement_of_the_functionals": {"shifts_whose_sign_they_agree_on": 5, "shifts_whose_sign_they_disagree_on": 0, "their_mean_span": "0.07 eV, or 6% of the shifts' mean size"}, "clean_face's_top_atoms'_binding_energies_in_r²SCAN_eV": ["N bonded to 3 Al, 0.0 Å deep: 400.17", "Al bonded to 3 N, 0.2 Å deep: 78.31", "Al bonded to 4 N, 0.8 Å deep: 77.14", "N bonded to 4 Al, 0.8 Å deep: 401.69"], "structure": {"about": "In Å, with z along the outward normal. The atoms with lines are numbered, and the rest of the species and the slab's nearest atoms follow.", "cell_ang": [[10.556, 0.0, 0.0], [-4.685, 8.773, 0.0], [0.0, 0.0, 22.0]], "atoms": ["Hf1 0.00 0.00 0.00", "Cl2 0.48 2.48 0.62", "Al3 -2.78 1.92 -1.51", "Al4 -0.38 -2.59 -1.54", "N5 1.32 0.47 -1.54", "Cl 2.33 -1.02 0.75", "Cl -0.45 -2.50 0.75", "Cl -2.33 0.98 0.62", "N -3.63 3.48 -1.53", "N -1.48 -3.82 -2.34", "N 1.27 -2.38 -2.35", "Al -0.22 0.40 -2.62", "N -3.78 0.56 -2.33", "N -1.08 2.03 -2.36", "Al 2.36 -1.12 -1.54", "N -1.13 -0.83 -1.54", "Al 2.54 1.79 -2.28", "Al -0.05 3.37 -1.51", "Al -2.51 4.71 -2.29", "Al -5.26 3.25 -2.27", "Al -2.90 -1.11 -2.28", "Al -1.75 -3.29 -4.18", "Al 1.00 -1.87 -4.18", "Al -4.09 1.11 -4.16", "Al -1.39 2.60 -4.17", "N 0.10 -0.19 -4.29", "N 2.80 1.29 -4.13", "N -4.23 -5.32 -2.33", "Al 5.05 0.46 -1.70", "N 4.00 -0.90 -2.34", "Al -3.19 -3.94 -1.70", "N 4.18 1.99 -1.52"]}, "run_times": ["the ground state of a slab in VASP, in PBEsol and then r²SCAN and then HSE06, with its answer to a field (101 atoms): 663 s on 16 vCPUs (AMD EPYC).", "a core hole of a slab in VASP, in PBEsol and then r²SCAN and then HSE06, 5 runs (101 atoms): 422 to 758 s each on 16 vCPUs (AMD EPYC)."]}